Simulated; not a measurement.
{"formula": "SmAlO3", "space_group": "Pnma", "property": "relaxed structure and ground state", "method": {"name": "vdW-DF2", "program": "VASP 6.6.1", "in_general": "The crystal is relaxed with density functional theory in VASP, a plane-wave PAW code, using vdW-DF2, a nonlocal van der Waals functional, with spin. DFT starts from a learned potential's guess (PET-MAD or PET-OMat) where that lies near the starting structure, and from the starting structure too where the guess goes far. A few collinear magnetic orders are tried wherever a moment survives, and the relaxation keeps the starting symmetry unless such an order lowers it. All this is at 0 K, for perfectly ordered crystals, without zero-point energy, spin–orbit coupling or a Hubbard U. VASP gives the energies, forces and stresses, and our own optimiser moves the atoms and the cell, with the stress corrected for the finite cutoff.", "caveats": ["Holding 4f in the core can leave false steps in formation energy against La and Lu, which keep it in the valence. We haven't measured them in vdW-DF2. A frozen 4f shell overstates the lanthanides' contraction. In our r²SCAN tests against measured cells, insulators' volumes were typically 2% too large with Pr or Nd and 1 to 2% too small with Dy to Tm, against 0.5% too large with Y, La or Lu.", "Our PAW files hold the 4f electrons of Sm in the core, as those of a trivalent ion, so its 4f moments and levels are left out unless a method treats that shell by name."]}, "notes": ["Sm is calculated as trivalent, with its 4f electrons held in the core, so their moment and levels are left out.", "Holding 4f in the core can leave false steps in formation energy against La and Lu, which keep it in the valence. We haven't measured them in vdW-DF2. A frozen 4f shell overstates the lanthanides' contraction. In our r²SCAN tests against measured cells, insulators' volumes were typically 2% too large with Pr or Nd and 1 to 2% too small with Dy to Tm, against 0.5% too large with Y, La or Lu."], "values": {"volume_Å3_per_atom": 11.23, "density_g_per_cm3": 6.67, "formation_energy_eV_per_atom": -3.596, "band_gap_eV": 4.79, "least_direct_gap_eV": 4.81, "magnetic_order_without_4f_moments": "none"}, "structure": {"cell": {"a": 5.434, "b": 7.653, "c": 5.399}, "sites": [["Sm", "4c", 0.034, 0.25, 0.4922], ["Al", "4a", 0, 0, 0], ["O", "4c", 0.487, 0.25, 0.5701], ["O", "8d", 0.2188, 0.5374, 0.7194]], "relaxed_in": "vdW-DF2", "starting_structure": "a measured one from the Crystallography Open Database", "before_relaxation": {"space_group": "Pnma", "cell": {"a": 5.29, "b": 7.474, "c": 5.291}, "sites": [["Sm", "4c", 0.024, 0.25, 0.495], ["Al", "4a", 0, 0, 0], ["O", "4c", 0.4903, 0.25, 0.5644], ["O", "8d", 0.223, 0.5335, 0.7234]]}}, "measured": ["Measured at an unlisted temperature: a = 5.290 Å, b = 7.474 Å and c = 5.291 Å (Marezio et al., Journal of Solid State Chemistry 4, 11, 1972; COD 1524853). The relaxed volume is 7.3% larger. In the measured cell, the relaxed fractional coordinates put every atom within 0.06 Å of its measured place."], "notes_on_the_results": {"notes": ["Relaxed SmAlO₃: space group Pnma, 20 atoms in the primitive cell, 11.23 Å³ per atom, 6.67 g/cm³", "Neighbours: Sm has 10 O at 2.38 to 3.05 Å [2 more O at 3.19 Å]. Al has 6 O at 1.95 Å [AlO₆ octahedron]. O1 has 2 Al at 1.95 Å (157° apart) and 4 Sm (2 at 2.38 to 2.50 and 2 at 3.00 to 3.05 Å). O2 has 2 Al at 1.95 Å (158° apart) and 3 Sm (1 at 2.42, 1 at 2.57 and 1 at 2.71 Å). The shortest Sm–Al distance is 3.17 Å, Sm–Sm 3.77 Å and Al–Al 3.83 Å.", "Formation energy: −3.596 eV per atom, from rhombohedral Sm (space group R-3m), fcc Al (space group Fm-3m) and O₂ molecules.", "Magnetism: no moments survive from a start with parallel spins. Sm's 4f moment is left out, since its 4f electrons are held in the core.", "Band gap (vdW-DF2): 4.79 eV, indirect, from the zone-boundary point k = (0.5, 0, 0.5) to Γ. The least direct gap is 4.81 eV, at Γ. Here k is in the reciprocal axes of the conventional cell."]}, "run_times": {"this_calculation": ["The learned potential PET-OMat, first guess at the structure, which DFT may not use (20 atoms): 14 s on 4 vCPUs (AMD EPYC).", "VASP, vdW-DF2 single point, 2 runs (20 atoms): 57 s (96 k-points) and 3.1 min (24 k-points, spin-polarised, light settings) on 32 vCPUs.", "The learned potential PET-OMat, finite-difference Hessian to precondition DFT's relaxation (20 atoms): 13 s on 4 vCPUs (Intel Xeon).", "VASP, vdW-DF2 relaxation (20 atoms, 24 k-points, 4 steps): 1.8 min on 32 vCPUs (Intel Xeon).", "VASP, vdW-DF2 single point with band energies (20 atoms, 36 k-points, bands at 90 k-points): 1.8 min on 32 vCPUs (AMD EPYC).", "Together these used 4.1 vCPU-hours."]}}